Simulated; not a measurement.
{"formula": "Mn6OF11", "space_group": "C2", "property": "band gap and magnetic moments under pressure", "method": {"name": "r²SCAN+U (U = 1.7 eV on Mn), from cells of slightly less and more volume with the shape and atoms relaxed, at 0 K", "program": "dft", "known_error": "In our tests of r²SCAN on nine mostly stiff crystals without moments, the gap's dE/d ln V was on average 1.0 eV from the measured one and its dE/dP 7 meV per GPa, though a soft crystal's error per GPa can be many times that, and those tests say nothing of a magnet's slopes."}, "notes": ["The remaining notes are on the crystal's structure and ground state.", "In our tests on five chlorides and bromides, the gap in r²SCAN with a U was up to 1.5 eV too narrow. We have tested no fluoride, whose gap may be several eV too narrow.", "r²SCAN+U can choose the wrong magnetic order, or give one to a crystal that really has none."], "caution": "Some of these results are doubtful; see the notes after them.", "values": {"gap_slope_with_pressure_meV_per_GPa": -3.6, "gap_slope_with_log_volume_eV": 0.37, "least_direct_gap_slope_with_log_volume_eV": null, "log_moment_slope_with_log_volume": 0.07, "hydrostatic_bulk_modulus_GPa": 102}, "structure": {"cell": {"a": 9.533, "b": 6.738, "c": 7.644, "beta": 110.8}, "sites": [["Mn", "2a", 0, 0, 0], ["Mn", "2b", 0, 0.0251, 0.5], ["Mn", "4c", 0.1572, 0.536, 0.1573], ["Mn", "4c", 0.1682, 0.5298, 0.6674], ["O", "2a", 0, 0.7265, 0], ["F", "2a", 0, 0.3025, 0], ["F", "4c", 0.064, 0.5276, 0.3694], ["F", "4c", 0.0958, 0.0207, 0.2896], ["F", "4c", 0.1675, 0.2225, 0.6632], ["F", "4c", 0.1758, 0.8369, 0.6694], ["F", "4c", 0.226, 0.0179, 0.0326]], "relaxed_in": "r²SCAN+U (U = 1.7 eV on Mn)", "starting_structure": "a calculated one from the Alexandria database"}, "ground_state": {"method": "r²SCAN+U", "program": "dft", "energy_above_hull_meV_per_atom": 27, "band_gap_eV": 0.26, "magnetic_order": "ferrimagnetic"}, "notes_on_the_results": {"notes": ["With 1% less and more volume (steps of 0.01 in ln V), and the shape and atoms relaxed, in the same magnetic order, the pressure changes by +1.05 and −1.00 GPa, which is a bulk modulus of 102 GPa. Each 1% of volume changes a by 0.33%, b by 0.36% and c by 0.40%, and the angles too.", "The r²SCAN+U gap changes by −4 meV when squeezed and by +4 meV when stretched, so dE/d ln V is 0.37 eV and dE/dP is −3.6 meV per GPa.", "The least direct gap is given no slope, since the cell folds the bands of a smaller one.", "The integral of the spin density's size, which is 1.59 μB per atom, changes by −0.07% when squeezed and by +0.07% when stretched, so d ln m/d ln V is 0.07. The net moment doesn't change.", "A slope of under 1 eV in the volume is within the method's error, so even its sign is unsure.", "The remaining notes are on the crystal's structure and ground state.", "Another structure of this formula, one from the Materials Project in space group P-1, lies 16 meV per atom below the crystal."]}, "run_times": {"this_property": ["r²SCAN+U relaxation in a fixed cell, 7 runs (18 atoms, 192 k-points, spin-polarised): from 39 s (1 step) to 1.7 min (5 steps) on 16 vCPUs (AMD EPYC), summing to 8.9 min.", "r²SCAN+U single point with band energies, 3 runs (18 atoms, 192 k-points, bands at 169 k-points, spin-polarised): 60 to 63 s each on 16 vCPUs (AMD EPYC), summing to 3.0 min.", "Together these used 3.2 vCPU-hours."]}}